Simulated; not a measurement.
{"material": "amorphous Si₃₂Te₆₃Se₅", "family": "infrared chalcogenide glasses", "design": {"base": "Te", "second": "Se", "second_percent": 5, "third": "Si", "third_percent": 32, "fourth": null, "fourth_percent": 0}, "nominal_atomic_percent": {"Se": 5.0, "Si": 32.0, "Te": 63.0}, "method": "One cell of this glass, which learned potentials quenched from the melt and DFT then relaxed. One cell's values scatter about the glass's. The melts were cooled under a load, which was chosen to bring six trial glasses near their measured densities. So fast a quench leaves more disorder than a real glass has, and the composition may really crystallise or unmix. VASP then calculated the cells in r²SCAN+rVV10 at one k-point, without spin. A learned potential proposes how the ions follow a strain or a field, and directions in which it slides are pinned. That can leave one cell's modulus a fifth too high. The moduli are Voigt's averages, an upper bound. Neighbours are counted within 0.4 Å of the sum of their covalent radii but not across four-membered rings, and their means are over the atoms. The mean bond length averages each kind of bond's median. The formation energy is from the elements' crystals and molecules, with no correction. The electrons' responses are plain r²SCAN's. The spectrum is of independent electrons on a finer mesh, with the empty bands raised by HSE06's shift. Tauc's line is fitted where α is 100,000 to 400,000 per cm. The index is at 1550 nm, from that spectrum alone. The index leaves out the defects' absorption, below the Tauc gap or under 0.25 eV in r²SCAN. A nearly gapless cell's index can be a fifth from the others'.", "check_against_measurements": {"summary": "Against measurements on chalcogenide films and glasses, this method's mean error, and its root-mean-square error in a change, were: density 3% low and 4% (32 cases, and 1 with no value); Young's modulus 14% low and 20% (32 cases); index 7% high and 11% (18 cases); dielectric constant κ 4% high and 24% (8 cases, and 2 with no value); Tauc gap 22% low and 29% (27 cases). Over amorphous materials of all sorts, they were 1% high and 2% for 50 bond lengths, and 1% high and 13% for 53 coordination numbers. Between like materials the Tauc gap did no better than predicting no change. There were too few cases to judge dielectric constant κ. No formation energy or thermal conductivity was compared.", "properties": {"density": {"bar": "met", "least_change_taken_as_resolved": "10%"}, "Young's modulus": {"bar": "missed, with an error in a change of 20%, against a bar of 13% and 44% for predicting no change", "least_change_taken_as_resolved": "22%"}, "refractive index": {"bar": "missed, with an error in a change of 11%, against a bar of 3.5% and 22% for predicting no change", "least_change_taken_as_resolved": "13%"}, "mean bond length": {"bar": "missed, with an error in a change of 2.7% among films, against a bar of 2% and 22% for predicting no change", "least_change_taken_as_resolved": "4%"}, "mean coordination number": {"bar": "missed, with an error in a change of 13% (15% among films), against a bar of 10% and 69% for predicting no change", "least_change_taken_as_resolved": "17%"}}, "failed": {"Tauc gap, between like materials": "an error in a change of 29%, against a bar of 9% and 24% for predicting no change"}}, "atoms_in_the_cell": {"Se": 5, "Si": 32, "Te": 63}, "density_g_per_cm3": 4.267, "youngs_modulus_gpa": 15.306, "mean_coordination": 2.64, "mean_bond_length_angstrom": 2.528, "formation_energy_ev_per_atom": -0.007, "bulk_modulus_gpa": 11.413, "shear_modulus_gpa": 5.995, "failures": [], "structure_from_the_learned_potential": {"cubic_cell_side_angstrom": 15.258, "positions_angstrom": {"Se": [[12.121, 0.692, 4.188], [8.753, 0.494, 4.696], [10.509, 9.675, 6.923], [9.197, 10.842, 14.578], [12.927, 14.948, 12.159]], "Si": [[2.356, 6.723, 9.84], [12.348, 2.397, 2.682], [8.935, 9.023, 3.072], [10.54, 11.981, 3.472], [15.222, 14.768, 12.257], [12.533, 1.942, 6.045], [6.658, 1.362, 4.995], [2.315, 10.272, 4.237], [5.6, 1.185, 7.109], [12.5, 2.656, 14.417], [10.181, 11.294, 8.494], [3.356, 1.021, 6.518], [11.336, 10.518, 0.01], [5.6, 9.139, 9.163], [3.725, 11.995, 13.936], [14.067, 6.932, 5.67], [9.286, 2.74, 4.462], [14.605, 6.23, 9.333], [4.472, 3.667, 1.382], [6.9, 1.43, 10.059], [5.342, 3.277, 13.493], [13.972, 3.902, 3.481], [7.563, 8.751, 10.404], [8.738, 8.625, 14.229], [11.835, 13.484, 7.17], [8.479, 8.634, 6.987], [3.667, 2.188, 3.054], [9.857, 2.92, 11.79], [4.063, 9.385, 1.295], [0.681, 8.619, 4.015], [13.453, 1.902, 12.411], [1.831, 10.029, 1.01]], "Te": [[14.752, 3.08, 5.741], [3.35, 3.291, 5.324], [12.559, 11.948, 9.039], [8.508, 6.937, 8.9], [8.466, 4.931, 11.97], [4.333, 7.113, 8.3], [7.004, 3.816, 4.567], [0.699, 13.075, 10.577], [11.432, 9.679, 2.523], [10.551, 7.323, 13.054], [10.238, 13.65, 1.608], [13.278, 0.975, 0.854], [4.619, 9.332, 3.76], [12.695, 9.074, 13.805], [1.727, 10.452, 13.785], [2.454, 10.814, 6.68], [12.719, 6.319, 7.721], [13.96, 9.415, 5.384], [1.844, 1.179, 8.457], [0.471, 8.432, 9.869], [4.258, 7.166, 0.103], [5.26, 5.089, 11.739], [5.261, 0.223, 3.192], [12.555, 12.586, 4.902], [3.223, 14.437, 14.471], [8.624, 7.242, 4.855], [12.813, 6.124, 3.633], [0.609, 3.974, 1.819], [3.094, 14.335, 9.912], [6.189, 14.606, 8.768], [0.179, 8.196, 1.566], [2.725, 6.231, 12.249], [1.524, 12.015, 2.559], [13.024, 0.322, 7.924], [10.593, 3.524, 6.46], [3.681, 10.264, 10.309], [7.936, 7.649, 1.217], [13.682, 5.619, 11.629], [2.885, 14.288, 5.022], [0.528, 14.177, 14.659], [9.423, 1.189, 9.978], [6.764, 3.529, 0.328], [9.337, 13.404, 7.371], [1.288, 6.579, 5.393], [4.947, 12.277, 11.704], [5.476, 11.22, 0.327], [6.172, 1.09, 12.466], [10.15, 3.507, 2.238], [6.679, 8.471, 12.77], [3.063, 3.162, 14.596], [4.157, 5.875, 2.546], [10.17, 1.732, 13.971], [0.841, 13.033, 6.551], [8.954, 10.836, 10.648], [1.386, 1.363, 2.408], [12.459, 12.733, 0.253], [12.835, 4.938, 15.123], [8.133, 11.286, 3.937], [6.52, 10.27, 7.086], [0.634, 1.935, 11.828], [12.248, 3.392, 10.656], [1.276, 4.765, 8.662], [5.952, 3.229, 8.563]]}}, "structure_relaxed_by_dft": {"cubic_cell_side_angstrom": 15.371, "positions_angstrom": {"Se": [[12.251, 0.696, 4.197], [8.789, 0.408, 4.738], [10.647, 9.643, 7.16], [9.189, 11.076, 14.728], [13.017, 14.977, 12.214]], "Si": [[2.425, 6.806, 9.932], [12.543, 2.405, 2.678], [9.066, 9.121, 3.135], [10.662, 12.117, 3.566], [15.315, 14.757, 12.221], [12.661, 1.932, 6.061], [6.706, 1.341, 4.957], [2.17, 10.364, 4.343], [5.597, 1.207, 7.053], [12.533, 2.547, 14.5], [10.272, 11.335, 8.628], [3.362, 1.079, 6.465], [11.349, 10.824, 15.361], [5.673, 9.195, 9.307], [3.791, 11.988, 14.118], [14.139, 6.915, 5.754], [9.451, 2.622, 4.426], [14.692, 6.215, 9.461], [4.681, 3.727, 1.347], [6.825, 1.494, 10.075], [5.456, 3.387, 13.492], [14.136, 3.92, 3.52], [7.648, 8.815, 10.541], [8.817, 8.84, 14.379], [11.921, 13.581, 7.23], [8.599, 8.626, 7.101], [3.772, 2.251, 2.979], [9.958, 2.859, 11.909], [4.042, 9.491, 1.435], [0.591, 8.671, 4.124], [13.552, 1.814, 12.503], [1.816, 10.073, 1.083]], "Te": [[14.896, 3.053, 5.772], [3.423, 3.354, 5.243], [12.64, 12.057, 9.13], [8.556, 6.944, 9.039], [8.702, 4.936, 12.152], [4.282, 7.336, 8.285], [7.184, 3.765, 4.474], [0.621, 13.161, 10.424], [11.5, 9.875, 2.46], [10.693, 7.62, 13.222], [10.23, 13.836, 1.756], [13.556, 1.006, 0.852], [4.502, 9.436, 3.917], [12.735, 9.477, 13.817], [1.879, 10.346, 13.938], [2.239, 11.074, 6.762], [12.831, 6.206, 7.813], [13.916, 9.397, 5.465], [1.931, 1.28, 8.488], [0.432, 8.4, 10.073], [4.271, 7.291, 0.22], [5.495, 5.208, 11.73], [5.31, 0.225, 3.135], [12.713, 12.692, 4.973], [3.078, 14.341, 14.808], [8.83, 7.312, 4.903], [12.951, 6.13, 3.672], [0.727, 4.159, 1.97], [3.011, 14.471, 9.866], [6.21, 14.775, 8.746], [0.223, 8.182, 1.646], [2.997, 6.412, 12.302], [1.364, 12.051, 2.619], [13.126, 0.302, 7.948], [10.669, 3.435, 6.491], [3.765, 10.505, 10.262], [8.019, 7.817, 1.248], [13.715, 5.534, 11.716], [2.848, 14.477, 4.976], [0.394, 13.973, 14.594], [9.331, 1.17, 10.122], [6.94, 3.605, 0.174], [9.418, 13.417, 7.436], [1.266, 6.673, 5.54], [4.949, 12.385, 11.871], [5.54, 11.259, 0.426], [5.679, 1.143, 12.307], [10.32, 3.464, 2.217], [6.789, 8.508, 12.909], [3.231, 3.271, 14.68], [4.395, 5.906, 2.589], [10.293, 1.454, 13.965], [0.726, 13.342, 6.474], [9.06, 10.892, 10.794], [1.489, 1.501, 2.192], [12.454, 13.051, 0.363], [12.456, 4.846, 15.171], [8.301, 11.335, 4.145], [6.667, 10.281, 7.22], [0.657, 1.803, 11.988], [12.34, 3.284, 10.724], [1.315, 4.83, 8.785], [5.99, 3.274, 8.473]]}}, "run_times": ["melt and quench on a learned NEP in LAMMPS, and an anneal on PET-MAD-S 1.6, 6 runs (100 atoms): 606 to 1,341 s each on 4 vCPUs (AMD EPYC, Intel Xeon).", "r²SCAN+rVV10 relaxation in VASP, 6 runs (100 atoms): 476 to 884 s each on 16 vCPUs (AMD EPYC, Intel Xeon).", "r²SCAN response to a field in VASP, 4 runs (100 atoms): 931 to 3,023 s each on 16 vCPUs (AMD EPYC, Intel Xeon).", "r²SCAN+rVV10 force constants in VASP, 4 runs (100 atoms): 528 to 917 s each on 16 vCPUs (Intel Xeon).", "r²SCAN+rVV10 elastic constants in VASP, 6 runs (100 atoms): 846 to 1,518 s each on 16 vCPUs (AMD EPYC, Intel Xeon).", "HSE06 levels in VASP, 4 runs (100 atoms): 139 to 203 s each on 16 vCPUs (AMD EPYC, Intel Xeon).", "r²SCAN optical spectrum in VASP, 4 runs (100 atoms): 429 to 609 s each on 16 vCPUs (AMD EPYC, Intel Xeon)."]}